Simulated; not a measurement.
{"material": "amorphous P₁₁Te₈₉", "family": "selector and phase-change alloys", "design": {"base": "Te", "second": "P", "second_percent": 11, "third": null, "third_percent": 0, "fourth": null, "fourth_percent": 0}, "nominal_atomic_percent": {"P": 11.0, "Te": 89.0}, "method": "One cell of this glass, which learned potentials quenched from the melt and DFT then relaxed. One cell's values scatter about the glass's. The melts were cooled under a load, which was chosen to bring six trial glasses near their measured densities. So fast a quench leaves more disorder than a real glass has, and the composition may really crystallise or unmix. VASP then calculated the cells in r²SCAN+rVV10 at one k-point, without spin. A cell counts as relaxed if no force is over 0.15 eV/Å. A learned potential proposes how the ions follow a strain or a field, and directions in which it slides are pinned. That can leave one cell's modulus a fifth too high. The moduli are Voigt's averages, an upper bound. Neighbours are counted within 0.4 Å of the sum of their covalent radii but not across four-membered rings, and their means are over the atoms. The mean bond length averages each kind of bond's median. The formation energy is from the elements' crystals and molecules, whose runs had their own cutoff and k-meshes, with no correction. The electrons' responses are plain r²SCAN's. The spectrum is of independent electrons on a finer mesh, with the empty bands raised by HSE06's shift. Tauc's line is fitted where α is 100,000 to 400,000 per cm. The index is at 1550 nm, from that spectrum alone. The index leaves out the defects' absorption, below the Tauc gap or under 0.25 eV in r²SCAN. A nearly gapless cell's index can be a fifth from the others'.", "check_against_measurements": {"summary": "Against measurements on chalcogenide films and glasses, this method's mean error, and its root-mean-square error in a change, were: density 3% low and 4% (32 cases, and 1 with no value); Young's modulus 14% low and 20% (32 cases); index 7% high and 11% (18 cases); dielectric constant κ 4% high and 24% (8 cases, and 2 with no value); Tauc gap 22% low and 29% (27 cases). Over amorphous materials of all sorts, they were 1% high and 2% for 50 bond lengths, and 1% high and 13% for 53 coordination numbers. Between like materials the Tauc gap did no better than predicting no change. There were too few cases to judge dielectric constant κ. No formation energy or thermal conductivity was compared.", "properties": {"density": {"bar": "met", "least_change_taken_as_resolved": "10%"}, "Young's modulus": {"bar": "missed, with an error in a change of 20%, against a bar of 13% and 44% for predicting no change", "least_change_taken_as_resolved": "22%"}, "refractive index": {"bar": "missed, with an error in a change of 11%, against a bar of 3.5% and 22% for predicting no change", "least_change_taken_as_resolved": "13%"}, "mean bond length": {"bar": "missed, with an error in a change of 2.7% among films, against a bar of 2% and 22% for predicting no change", "least_change_taken_as_resolved": "4%"}, "mean coordination number": {"bar": "missed, with an error in a change of 13% (15% among films), against a bar of 10% and 69% for predicting no change", "least_change_taken_as_resolved": "17%"}}, "failed": {"Tauc gap, between like materials": "an error in a change of 29%, against a bar of 9% and 24% for predicting no change"}}, "atoms_in_the_cell": {"P": 12, "Te": 91}, "density_g_per_cm3": 5.489, "mean_coordination": 2.408, "mean_bond_length_angstrom": 2.766, "formation_energy_ev_per_atom": 0.143, "refractive_index": 5.072, "hse06_gap_between_levels_at_gamma_ev": 0.339, "failures": ["It gave no response to a field. Its gap in r²SCAN is under 0.25 eV, which is too narrow for a finite field.", "It gave no elastic constants. The learned potential, which proposes the ions' moves, kept sliding into other minima."], "structure_from_the_learned_potential": {"cubic_cell_side_angstrom": 15.174, "positions_angstrom": {"P": [[13.142, 4.132, 8.509], [1.552, 5.635, 8.403], [0.974, 2.419, 9.132], [5.002, 6.755, 13.693], [14.774, 2.997, 7.503], [1.092, 4.332, 10.186], [14.231, 5.205, 10.177], [8.808, 2.128, 2.428], [3.538, 14.547, 0.573], [0.87, 4.552, 6.588], [14.923, 6.926, 8.761], [13.436, 5.998, 7.3]], "Te": [[8.078, 12.167, 7.438], [2.471, 14.087, 6.59], [14.249, 2.152, 14.261], [3.936, 9.04, 13.937], [5.302, 12.94, 7.108], [5.206, 12.688, 3.47], [9.828, 4.815, 10.206], [8.288, 4.994, 12.72], [13.131, 4.612, 4.538], [10.484, 7.812, 3.462], [2.1, 11.455, 0.92], [0.268, 10.662, 10.316], [3.845, 13.448, 13.475], [1.163, 8.749, 2.461], [5.506, 1.455, 4.805], [4.55, 2.478, 12.953], [2.854, 3.034, 6.088], [10.096, 2.353, 6.524], [11.394, 2.272, 14.36], [3.864, 7.459, 8.534], [10.386, 4.535, 4.843], [1.277, 5.263, 0.623], [6.282, 10.792, 11.31], [5.306, 9.937, 1.038], [7.82, 12.936, 10.103], [4.678, 5.714, 0.765], [8.146, 3.323, 8.473], [10.316, 10.646, 10.59], [7.951, 7.334, 9.321], [1.309, 8.233, 6.411], [9.746, 0.094, 9.032], [13.213, 11.571, 0.563], [1.585, 14.79, 11.894], [0.402, 1.258, 3.326], [10.683, 11.656, 1.684], [13.458, 0.35, 7.692], [1.963, 11.061, 6.444], [6.586, 0.862, 7.355], [11.914, 13.477, 8.828], [9.904, 11.163, 13.358], [4.696, 10.5, 5.542], [7.347, 12.186, 13.763], [7.897, 11.77, 3.868], [13.745, 8.633, 1.188], [12.391, 0.274, 5.063], [2.457, 14.005, 3.816], [3.246, 13.806, 9.849], [7.716, 6.824, 6.357], [6.884, 2.417, 0.744], [14.688, 11.924, 7.977], [5.194, 5.64, 6.253], [11.284, 10.561, 4.16], [0.026, 12.555, 2.735], [13.829, 5.499, 12.892], [8.4, 1.931, 13.467], [12.617, 9.617, 7.436], [4.442, 8.402, 3.244], [3.101, 5.582, 12.519], [10.399, 3.821, 1.43], [13.254, 12.837, 4.918], [8.32, 7.89, 12.267], [5.955, 14.43, 1.25], [5.78, 3.761, 10.351], [7.826, 8.575, 0.579], [11.296, 7.111, 7.972], [13.656, 5.754, 0.665], [10.732, 7.553, 0.606], [14.585, 1.043, 10.53], [0.168, 8.405, 13.445], [4.472, 1.82, 8.91], [6.449, 3.953, 4.234], [7.602, 8.075, 3.512], [1.342, 6.026, 3.264], [10.566, 14.146, 12.796], [0.755, 11.168, 13.703], [2.661, 2.861, 3.254], [14.269, 14.613, 14.836], [13.227, 13.687, 12.387], [10.645, 1.526, 11.335], [2.002, 7.854, 11.285], [11.131, 7.005, 12.575], [12.522, 9.364, 11.765], [6.004, 9.302, 8.728], [9.068, 14.179, 4.516], [2.878, 1.713, 0.028], [13.512, 2.846, 2.38], [3.053, 11.103, 10.429], [14.09, 8.948, 5.143], [9.819, 15.07, 1.94], [7.476, 5.244, 0.722], [5.993, 0.055, 12.831]]}}, "structure_relaxed_by_dft": {"cubic_cell_side_angstrom": 15.362, "positions_angstrom": {"P": [[13.424, 4.074, 8.835], [1.586, 5.649, 8.41], [1.047, 2.318, 9.061], [5.211, 6.868, 13.968], [14.918, 2.987, 7.578], [1.407, 4.199, 10.143], [14.757, 5.06, 10.358], [8.847, 2.236, 2.344], [3.707, 14.919, 0.673], [0.751, 4.589, 6.63], [15.173, 6.883, 9.057], [13.601, 5.99, 7.679]], "Te": [[8.035, 12.36, 7.612], [2.296, 14.225, 6.694], [14.443, 2.091, 14.411], [3.942, 9.048, 14.052], [5.325, 13.173, 7.115], [5.21, 12.896, 3.345], [10.005, 4.893, 10.225], [8.553, 5.193, 12.823], [13.219, 4.933, 4.681], [10.196, 7.964, 3.523], [2.042, 11.634, 0.898], [0.244, 10.752, 10.502], [3.996, 13.731, 13.804], [1.107, 8.809, 2.45], [5.504, 1.563, 4.859], [4.736, 2.555, 13.05], [2.807, 3.158, 6.108], [10.384, 2.42, 6.759], [11.587, 2.205, 14.559], [3.899, 7.525, 8.623], [10.487, 4.497, 4.911], [1.822, 5.542, 0.533], [6.279, 10.803, 11.438], [5.099, 10.251, 0.974], [7.807, 12.971, 10.314], [4.8, 5.832, 0.834], [8.25, 3.401, 8.523], [10.432, 10.826, 10.874], [7.971, 7.479, 9.255], [1.343, 8.298, 6.529], [9.836, 0.064, 9.202], [13.318, 11.32, 0.686], [1.746, 15.026, 12.029], [0.519, 1.148, 3.251], [10.796, 11.806, 1.761], [13.685, 0.19, 7.864], [1.945, 11.162, 6.578], [6.719, 0.94, 7.292], [12.003, 13.64, 9.063], [9.955, 11.39, 13.598], [4.615, 10.782, 5.563], [7.325, 12.326, 13.88], [7.861, 12.116, 3.858], [13.666, 8.39, 1.255], [12.554, 0.168, 5.245], [2.143, 14.289, 3.919], [3.326, 13.937, 9.955], [7.846, 6.738, 6.545], [7.022, 2.579, 0.564], [14.685, 11.935, 8.182], [5.249, 5.689, 6.319], [11.199, 10.65, 4.234], [15.14, 12.575, 2.706], [14.089, 5.241, 12.738], [8.641, 2.03, 13.448], [12.75, 9.631, 7.334], [4.065, 8.772, 3.103], [3.416, 5.671, 12.63], [10.513, 3.87, 1.355], [13.374, 12.885, 5.009], [8.651, 8.102, 12.474], [6.096, 14.908, 1.425], [5.785, 3.754, 10.374], [7.664, 8.725, 0.731], [11.556, 7.204, 8.528], [14.095, 5.568, 0.612], [10.687, 7.818, 0.759], [14.944, 1.021, 10.656], [0.118, 8.289, 13.529], [4.576, 1.804, 8.912], [6.46, 4.084, 4.237], [7.298, 8.252, 3.489], [1.522, 6.09, 3.234], [10.879, 14.341, 12.993], [0.785, 11.036, 13.882], [2.636, 2.932, 3.249], [14.548, 14.82, 15.18], [13.56, 13.815, 12.759], [10.799, 1.566, 11.387], [2.056, 7.828, 11.444], [11.282, 7.143, 12.739], [12.664, 9.575, 12.055], [5.977, 9.454, 8.762], [9.111, 14.493, 4.47], [3.012, 1.837, 0.031], [13.743, 3.422, 2.373], [3.066, 11.257, 10.553], [14.334, 8.941, 5.134], [10.045, 0.065, 1.985], [7.93, 5.344, 0.569], [6.143, 0.096, 13.039]]}}, "run_times": ["melt and quench on a learned NEP in LAMMPS, and an anneal on PET-MAD-S 1.6, 6 runs (97 to 104 atoms): 1,280 to 1,867 s each on 4 vCPUs (AMD EPYC).", "r²SCAN+rVV10 relaxation in VASP, 6 runs (97 to 104 atoms): 1,602 to 4,271 s each on 16 vCPUs (AMD EPYC).", "a step, with no result, 4 runs: 134 to 9,501 s each on 16 vCPUs (AMD EPYC).", "r²SCAN+rVV10 elastic constants in VASP, 4 runs (97 to 104 atoms): 1,611 to 3,363 s each on 16 vCPUs (AMD EPYC).", "HSE06 levels in VASP, 4 runs (97 to 104 atoms): 189 to 295 s each on 16 vCPUs (AMD EPYC, Intel Xeon).", "r²SCAN optical spectrum in VASP, 4 runs (97 to 104 atoms): 510 to 934 s each on 16 vCPUs (AMD EPYC, Intel Xeon).", "r²SCAN+rVV10 elastic constants in VASP, with no result, 2 runs: 206 to 314 s each on 16 vCPUs (AMD EPYC, Intel Xeon)."]}